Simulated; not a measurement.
{"formula": "InCl3", "space_group": "C2/m", "property": "one free layer's structure and bands, and the energy to peel it off the crystal", "method": {"name": "r²SCAN+rVV10, with HSE06 for the gap that is marked so", "program": "dft", "known_error": "In our tests its exfoliation energies lay within the wide scatter of measurements for three crystals and 35% under the one measurement for a fourth, the gaps of 11 monolayers were on average a fifth narrower than tunnelling spectra give on a substrate (which itself narrows them), and the ionisation energies of three dichalcogenides were within 0.15 eV of the usual values on a substrate, so that with the narrow gaps their affinities came out 0.4 to 0.6 eV too large, while wide-gap BN's ionisation energy was 1.5 eV too small. Those tests were all without HSE06."}, "notes": ["The layer's values leave out spin–orbit coupling.", "The shortest contact between the crystal's layers is Cl–Cl.", "The layer was relaxed with about 14 Å of vacuum between its images, keeping its symmetry, and wasn't tested for distortions or unstable vibrations. Its cell is converged to about 0.3% by its stress, with any steps made between relaxations in fixed cells.", "The space group and the ground state are the bulk crystal's, as are the sizes of the errors in the later notes, though their warnings about the method hold for the layer too.", "The remaining notes are on the crystal's structure and ground state.", "The gap of a halide in r²SCAN+rVV10 is typically 25 to 35% too narrow, by our tests."], "caution": "Some of these results are doubtful; see the notes after them.", "structure": {"free_layer": {"layer_group_in_its_standard_setting": "p-31m", "cell": {"a": 6.417, "b": 6.417, "gamma": 120.0}, "columns": ["element", "x", "y", "height_Å"], "atoms": [["In", 0.3333, 0.6667, 0.0], ["In", 0.6667, 0.3333, 0.0], ["Cl", 0.0, 0.6467, -1.443], ["Cl", 0.3533, 0.3533, -1.443], ["Cl", 0.6467, 0.0, -1.443], ["Cl", 0.0, 0.3533, 1.443], ["Cl", 0.3533, 0.0, 1.443], ["Cl", 0.6467, 0.6467, 1.443]], "relaxed_in": "r²SCAN+rVV10"}, "bulk_crystal": {"cell": {"a": 6.413, "b": 11.092, "c": 6.277, "beta": 109.52}, "sites": [["In", "4g", 0, 0.1664, 0], ["Cl", "4i", 0.2269, 0, 0.2457], ["Cl", "8j", 0.2458, 0.1751, 0.758]], "relaxed_in": "r²SCAN+rVV10", "starting_structure": "a calculated one from the Materials Cloud three-dimensional crystals database, as copied in the data set Massive Atomic Diversity"}}, "values": {"exfoliation_energy_meV_per_Å2": 11.0, "exfoliation_energy_meV_per_atom": 49, "layer_band_gap_eV": 4.63, "layer_gap_is_direct": null, "layer_least_direct_gap_eV": 4.65, "layer_least_direct_gap_at": "Γ", "layer_band_gap_hse06_eV": 5.4, "layer_ionisation_energy_eV": 8.54, "layer_electron_affinity_eV": 3.91, "layer_magnetic_order": "none", "layer_thickness_between_outermost_nuclei_Å": 2.89, "layer_strain_when_freed_percent": {"least": 0.1, "greatest": 0.2}, "layer_spacing_in_the_crystal_Å": 5.92, "shortest_contact_between_layers_Å": 3.66}, "ground_state": {"method": "r²SCAN+rVV10", "program": "dft", "energy_above_hull_meV_per_atom": 0, "magnetic_order": "none"}, "notes_on_the_results": {"notes": ["The layer's gap comes out indirect, with its valence top at a point 0.3 of the way from Γ to K and its conduction bottom at Γ, but by under 0.1 eV, too little for the method to settle.", "In HSE06, by the DFT code, at the same positions and without spin–orbit coupling, the layer's gap is 5.40 eV, direct or nearly so. The crystal's gap in HSE06 is 4.92 eV."]}, "run_times": {"this_property": ["r²SCAN+rVV10 single point, 9 runs (8 atoms): from 4 s (16 k-points, cell with vacuum) to 8 s (80 k-points) on 4 vCPUs (AMD EPYC), summing to 59 s.", "r²SCAN+rVV10 relaxation in a fixed cell, 4 runs (8 atoms, 16 k-points, cell with vacuum): from 8 s (4 steps) to 14 s (3 steps) on 4 vCPUs (AMD EPYC), summing to 40 s.", "r²SCAN+rVV10 single point with band energies (8 atoms, 16 k-points, bands at 18 k-points, cell with vacuum): 14 s on 4 vCPUs (AMD EPYC).", "r²SCAN+rVV10 single point with band energies (8 atoms, 16 k-points, bands at 47 k-points, cell with vacuum): 9 s on 16 vCPUs (AMD EPYC).", "HSE06 single point with band energies, 2 runs (8 atoms, bands at 4 k-points): 9 s (3×3×3 k-mesh) and 23 s (12 k-points, cell with vacuum) on 16 vCPUs (AMD EPYC).", "Together these used 18 vCPU-minutes."]}}